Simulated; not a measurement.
{"formula": "AgCr2S4", "space_group": "C2/m", "property": "Bader charges", "method": {"name": "r²SCAN, with Bader's analysis of the density", "program": "our DFT code", "known_error": "In our tests on over 100 crystals, our DFT code's and VASP's mean charges of an element differed by 0.01 e in the median, and by about 0.3 e at most, in perchlorates, where our DFT code's match a calculation with all the electrons."}, "notes": ["A Bader charge is not an oxidation state: in a salt it's usually smaller, and in an alloy it also counts how the atoms share the space.", "Our own script averages the atoms' charges, and gives any maximum of the density on a bond between two like atoms of a non-metal or metalloid to those atoms.", "Electrons between the atoms, as in an electride, count as an atom's unless the density has a maximum there.", "The remaining notes are on the crystal's structure and ground state.", "Without a U, r²SCAN can turn an insulating sulfide or selenide with moments into a metal, as r²SCAN did GaV₄S₈ in our tests, though most such metals had no gap in HSE06 either.", "r²SCAN can give a metal moments that are too large, or that the real one lacks, and can choose the wrong order."], "caution": "The crystal's structure or ground state is in some doubt; see the notes after the results.", "structure": {"cell": {"a": 13.773, "b": 3.492, "c": 5.97, "beta": 116.23}, "sites": [["Ag", "2a", 0, 0, 0], ["Cr", "4i", 0.2584, 0, 0.2721], ["S", "4i", 0.1376, 0, 0.4668], ["S", "4i", 0.3503, 0, 0.014]], "relaxed_in": "r²SCAN", "starting_structure": "a calculated one from the Alexandria database"}, "values": {"mean_charges_e": {"Ag": 0.58, "Cr": 1.4, "S": -0.84}, "mean_basin_volumes_Å3": {"Ag": 17.6, "Cr": 9.4, "S": 23.1}}, "ground_state": {"method": "r²SCAN", "program": "our DFT code", "energy_above_hull_meV_per_atom": 47, "magnetic_order": "ferromagnetic"}, "notes_on_the_results": {"notes": ["The remaining notes are on the crystal's structure and ground state.", "Another structure of this formula, one from the Materials Project in space group Fd-3m, lies 42 meV per atom below the crystal."]}, "run_times": {"this_property": ["Our DFT code, r²SCAN single point with Bader charges (7 atoms, 960 k-points, spin-polarised): 41 s on 16 vCPUs (AMD EPYC)."]}}